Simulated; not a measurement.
{"formula": "V5Mo4Fe", "space_group": "P4/mmm", "property": "orbital make-up of the electronic states", "method": {"name": "r²SCAN, with Löwdin's projections of the states", "program": "our DFT code", "known_error": "In our tests on 61 crystals, our DFT code and VASP agreed within 0.05 eV on a centre and 1 point on a share nine times in ten, but another choice of orbitals often changes a share by 10 to 60% of itself, and typically moves a centre by 0.1 eV, or by 0.3 for an early metal's d and 0.7 for a metal's p."}, "notes": ["Our DFT code projects the states on free atoms' orbitals, made orthogonal by Löwdin's method, and our own script averages over energy, so counts and shares are approximate.", "A shell's centre is the mean energy of the middle 80% of its filled states, over all its element's atoms, and its marks are the means around their 10% and 90% points. Its count includes its share of the bonds, so a formally empty shell has one too.", "Energies are from the Fermi level, and states are counted down to −12 eV, or −17 for V 3d and Mo 4d. A shell may have gaps between its marks, so its centre is a mean and needn't be a level. Weight in a distant band can pull a mark far out, and the centre too.", "Densities of states are of both spins, and are converged to about 5%, except beside narrow peaks and in dips. Those at the Fermi level are averaged over about 0.1 eV, so beside a steep edge they take in its tail.", "The rest of the states lies in shells that aren't named, such as most elements' outer s, or in no orbital, as between the atoms. Most metals' empty p shells aren't projected on, so their neighbours' counts and shares take in part of that weight.", "The remaining notes are on the crystal's structure and ground state.", "r²SCAN puts the magnetic metals Cr, Fe and Co too low in energy beside many of their compounds, so one that has been made can seem unstable, most of all where that element is among its competing phases.", "r²SCAN can give a metal moments that are too large, or that the real one lacks, and can choose the wrong order."], "caution": "The crystal's structure or ground state is in some doubt; see the notes after the results.", "structure": {"cell": {"a": 3.045, "c": 15.102}, "sites": [["V", "1a", 0, 0, 0], ["V", "2g", 0, 0, 0.2034], ["V", "2g", 0, 0, 0.4042], ["Mo", "2h", 0.5, 0.5, 0.1014], ["Mo", "2h", 0.5, 0.5, 0.3048], ["Fe", "1d", 0.5, 0.5, 0.5]], "relaxed_in": "r²SCAN", "starting_structure": "a calculated one from the Alexandria database"}, "values": {"filled_shells": {"V 3d": {"electrons_per_atom": 3.9, "centre_eV": -1.78, "lower_mark_eV": -3.7, "upper_mark_eV": -0.5}, "Mo 4d": {"electrons_per_atom": 5.4, "centre_eV": -2.25, "lower_mark_eV": -3.9, "upper_mark_eV": -0.7}, "Fe 3d": {"electrons_per_atom": 6.7, "centre_eV": -2.82, "lower_mark_eV": -4.2, "upper_mark_eV": -1.0}}, "states_at_the_fermi_level_per_eV_per_atom": 0.55, "mean_states_per_eV_per_atom_in_ranges_from_the_fermi_level": {"−1.5 to 0 eV": 1.23, "−0.3 to 0 eV": 0.69, "0 to 0.3 eV": 0.56, "0 to 1.5 eV": 0.81}, "shares_at_the_fermi_level_percent": {"V 3d": 46, "Mo 4d": 28, "Fe 3d": 6, "the rest": 20}, "states_at_the_fermi_level_per_eV_per_atom_of_its_element": {"V 3d": 0.51, "Mo 4d": 0.38, "Fe 3d": 0.31}}, "ground_state": {"method": "r²SCAN", "program": "our DFT code", "energy_above_hull_meV_per_atom": 17, "magnetic_order": "antiferromagnetic", "kind_of_order_is_decided_in_this_method": false}, "notes_on_the_results": {"notes": ["Within 1.5 eV of the Fermi level the density of states, per eV and atom and averaged over about 0.1 eV, is highest (1.63) at −0.80 eV. Within 1.5 eV of the Fermi level it is lowest (0.54) at +0.10 eV.", "The remaining notes are on the crystal's structure and ground state.", "The magnetic order is undecided, since the lowest states are too close to rank with confidence."]}, "run_times": {"this_property": ["Our DFT code, r²SCAN single point with density of states (20 atoms, 432 k-points, 1,452-point k-mesh for the density of states, spin-polarised): 2.7 min on 16 vCPUs (AMD EPYC)."]}}